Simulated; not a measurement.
{"formula": "LaTc3O12", "space_group": "R3c", "property": "spin–orbit splittings at the band edges", "method": {"name": "r²SCAN with spin–orbit coupling", "program": "dft", "known_error": "In our tests on 11 semiconductors with no atom heavier than tellurium, r²SCAN's split-off energies were typically 5% under the measured ones (in Carrier and Wei, arXiv:cond-mat/0403409), while its gaps are usually too narrow, and its spin splittings have had only one test against measurement (Sakano et al., arXiv:1205.3005)."}, "notes": ["The bands, and so the gap, were made self-consistent with spin–orbit coupling, with no atom moved.", "The remaining notes are on the crystal's structure and ground state.", "The gap in r²SCAN is typically 20 to 30% too narrow, by our tests."], "values": {"r²SCAN_gap_without_the_coupling_eV": 3.85, "r²SCAN_gap_with_the_coupling_eV": 3.84, "valence_top_at": "Γ", "conduction_bottom_at": "Γ", "valence_spin_splitting_meV": 0, "conduction_spin_splitting_meV": 0, "conduction_spin_splitting_coefficient_α_eV_Å": "under 0.05"}, "structure": {"cell": {"a": 8.827, "c": 27.96}, "sites": [["La", "6a", 0, 0, 0], ["Tc", "18b", 0.0085, 0.3644, 0.2728], ["O", "18b", 0.008, 0.4703, 0.3245], ["O", "18b", 0.0745, 0.2288, 0.5595], ["O", "18b", 0.0808, 0.5278, 0.9482], ["O", "18b", 0.1078, 0.2287, 0.9307]], "relaxed_in": "r²SCAN", "starting_structure": "a calculated one from the Alexandria database"}, "ground_state": {"method": "r²SCAN", "program": "dft", "energy_above_hull_meV_per_atom": 0, "magnetic_order": "none"}, "notes_on_the_results": {"notes": ["Without the coupling, neither edge is a threefold level that lies clear of the other bands, so no split-off energy is given.", "Spins at the valence edge: the band's two branches lie within 1 meV of each other. At Γ the level is fourfold, or nearly, so no one linear coefficient describes it.", "Spins at the conduction edge: the band's two branches lie within 1 meV of each other. Near Γ they have no splitting that is linear in k, or one with a coefficient under 0.05 eV Å. The fit gives about 0.005, which is too small to be resolved here."]}, "run_times": {"this_property": ["r²SCAN+SOC single point with band energies (32 atoms, 16 k-points, with a search for the band edges over many further k-points): 2.5 min on 16 vCPUs (Intel Xeon)."]}}